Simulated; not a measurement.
{"formula": "Ba3Pd2Au2Ge4", "space_group": "Immm", "property": "Bader charges", "method": {"name": "r²SCAN, with Bader's analysis of the density", "program": "our DFT code", "known_error": "In our tests on over 100 crystals, our DFT code's and VASP's mean charges of an element differed by 0.01 e in the median, and by about 0.3 e at most, in perchlorates, where our DFT code's match a calculation with all the electrons."}, "notes": ["Sites are numbered by element in the order of the structure's list, and are given only where an element's atoms differ by 0.05 e or more.", "A Bader charge is not an oxidation state: in a salt it's usually smaller, and in an alloy it also counts how the atoms share the space.", "Our own script averages the atoms' charges, and gives any maximum of the density on a bond between two like atoms of a non-metal or metalloid to those atoms.", "Electrons between the atoms, as in an electride, count as an atom's unless the density has a maximum there.", "The values leave out spin–orbit coupling."], "structure": {"cell": {"a": 4.579, "b": 4.699, "c": 25.398}, "sites": [["Ba", "2a", 0, 0, 0], ["Ba", "4j", 0.5, 0, 0.1492], ["Pd", "4i", 0, 0, 0.2482], ["Au", "4j", 0.5, 0, 0.3985], ["Ge", "4i", 0, 0, 0.4505], ["Ge", "4j", 0.5, 0, 0.2922]], "relaxed_in": "r²SCAN", "starting_structure": "a calculated one from the Open Quantum Materials Database"}, "values": {"mean_charges_e": {"Ba": 1.32, "Pd": -0.56, "Au": -0.9, "Ge": -0.26}, "charges_of_unlike_sites_e": {"Ge1": -0.52, "Ge2": 0.01}, "mean_basin_volumes_Å3": {"Ba": 26.3, "Pd": 21.3, "Au": 30.2, "Ge": 22.8}}, "ground_state": {"method": "r²SCAN", "program": "our DFT code", "energy_above_hull_meV_per_atom": 24, "magnetic_order": "none"}, "run_times": {"this_property": ["Our DFT code, r²SCAN single point with Bader charges (11 atoms, 324 k-points): 68 s on 4 vCPUs (AMD EPYC)."]}}